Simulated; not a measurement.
{"formula": "InAlSb2", "space_group": "R3m", "property": "point defect", "of": {"defect": "Al vacancy"}, "method": {"name": "HSE06 supercell at one k-point, with the atoms held where r²SCAN+rVV10 left them after a search in PBEsol, and corrected for its size", "program": "VASP 6.6.1, with our DFT code for the band gap and the permittivities, and pydefect 0.10.1 for the correction", "known_error": "This sort of defect wasn't checked systematically, but donors' levels deeper than 0.1 eV were 0.3 eV from measured ones on average, and anion vacancies' 0.5 eV."}, "notes": ["Charges from +1 to −3 were calculated, in a supercell of 48 atoms whose images lie 11.9 Å apart. There, at one mean-value k-point, away from Γ, VASP relaxed 19 defect structures with PBEsol, and then, with r²SCAN+rVV10, the best at each charge that the defect held. A relaxation stops, often at its first step in the second functional, once it is predicted to gain under 4 meV more in the first or 8 meV in the second, and that gain is counted. One that runs out of steps may have up to 50 meV left. The size correction (after Kumagai and Oba) uses a static permittivity of 13.6 to 13.7 by axis.", "At a charge of −1 or above, the vacancy's holes can bond the anions around it in many ways. So further starting structures brought those anions together, or moved one towards the empty site. The most promising new structures, if any, were also relaxed in r²SCAN+rVV10, and count where it finds them clearly lower. A still lower one isn't ruled out.", "The remaining notes are on the crystal's structure and ground state.", "Without spin–orbit coupling, a narrow gap in r²SCAN+rVV10 of a compound of Sb, Te, Hg or Tl can be too wide as well as too narrow.", "With spin–orbit coupling a gap in r²SCAN+rVV10 is usually too narrow, so it needn't be nearer the real one than the gap without."], "caution": "Some of these results are doubtful; see the notes after them.", "values": {"host_band_gap_eV": 1.16, "stable_charges": [1, -1, -3], "further_charges_may_be_stable": true, "transition_levels": [{"charges": "+1/-1", "above_valence_band_eV": 0.11, "below_conduction_band_eV": 1.05}, {"charges": "-1/-3", "above_valence_band_eV": 0.65, "below_conduction_band_eV": 0.51}]}, "structure": {"cell": {"a": 4.48, "c": 21.959}, "sites": [["In", "3a", 0, 0, 0], ["Al", "3a", 0, 0, 0.4989], ["Sb", "3a", 0, 0, 0.1285], ["Sb", "3a", 0, 0, 0.6199]], "relaxed_in": "r²SCAN+rVV10", "starting_structure": "a calculated one from the Alexandria database"}, "ground_state": {"method": "r²SCAN+rVV10", "program": "our DFT code", "energy_above_hull_meV_per_atom": 15, "magnetic_order": "none"}, "notes_on_the_results": {"notes": ["VASP then ran HSE06 on three of the defect's structures and on the perfect cell, with the atoms held. Those are the states that were stable in r²SCAN or might become so, and the hybrid hasn't tested any other charge. The valence-band top is the perfect cell's highest level, moved by r²SCAN's step from its k-point to the true top, and the gap of 1.2 eV is HSE06's by our DFT code. These values leave out spin–orbit coupling, which narrows the ground state's gap by 0.22 eV.", "As the Fermi level rises through the gap, the defect's charge goes from +1 to −1, then −3. (+1/−1) lies 0.11 eV above the valence-band top and 1.05 eV below the conduction-band bottom. It takes more than one electron at once, but there the charge 0 lies 0.08 eV higher by a hydrogen-like estimate, so near that a negative U isn't shown. (−1/−3) lies 0.65 eV above the valence-band top and 0.51 eV below the conduction-band bottom. It takes more than one electron at once (negative U), and there the charge −2 lies 0.40 eV higher by a hydrogen-like estimate.", "Counting from the valence-band top, the study from r²SCAN+rVV10's energies, in the same gap, has (0/−1) shallow, about 0.027 eV from the valence-band top by a hydrogen-like model; (−1/−3) at 0.63 eV.", "At a charge of −3, its 4 nearest Sb (at first 2.66 to 2.71 Å away) move by 0.2 to 0.4 Å inwards. At a charge of −1, one Sb atom nearby moves 2.3 Å, into the empty site, and then has 3 Sb at 2.89 to 2.94 Å. At a charge of +1, one Sb atom nearby moves 2.4 Å, into the empty site, and then has 3 Sb at 2.88 to 2.91 Å and 1 In at 3.51 Å.", "At a charge of −1 and +1 it has in effect become Sb on Al's site beside a vacancy of Sb. No barrier to that change was calculated, so a plain vacancy may persist, with other levels. Only the nearest neighbours are listed, so longer bonds may be left out.", "A charge of 0 came out stable in r²SCAN, and here its energy is only an estimate, so the level that skips it may be false.", "The level (+1/−1) lies so near the valence-band top that the charge +1 may not be stable.", "The remaining notes are on the crystal's structure and ground state.", "The crystal lies 15 meV per atom above another structure of this formula, one from Alexandria in space group I-42d."]}, "run_times": {"this_property": ["Our DFT code, r²SCAN single point, 2 runs (4 atoms): 4 s (108 k-points) and 7 s (338 k-points) on 4 vCPUs (AMD EPYC).", "Our DFT code, r²SCAN single point with band energies, 3 runs (4 atoms, 196 k-points): from 6 s (bands at 3 k-points) to 10 s (bands at 98 k-points) on 4 vCPUs (AMD EPYC), summing to 25 s.", "Our DFT code, HSE06 single point (4 atoms, 108 k-points): 15 s on 16 vCPUs (AMD EPYC).", "Our DFT code, r²SCAN DFPT Γ-point phonons, permittivity and Born charges with their ground state (4 atoms, 196 k-points, 9×9×9 k-mesh for the density and further k-points of its own for the field's response): 57 s on 16 vCPUs (AMD EPYC).", "pydefect, finite-size charge corrections, 23 runs: 2 to 4 s each on 4 vCPUs, summing to 49 s.", "Its runs, timed or not, include those on the perfect crystal, and the semilocal search for the defect's structures."]}}